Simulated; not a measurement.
{"formula": "RbGdTeSe", "space_group": "R3m", "property": "relaxed structure and formation energy", "method": {"name": "r²SCAN+rVV10", "program": "dft"}, "notes": ["A learned potential took the relaxation's first steps, and DFT finished it. No distortion of lower symmetry was looked for, except any that an order of spins or orbitals brings, so the crystal may be unstable against one.", "The values with spin–orbit coupling rest on a further run, with no atom moved and the spins started along c. All the others leave it out.", "The hull is built from a list of measured and predicted phases of these elements, in the same method. Most of those were relaxed by a learned potential and then loosely by DFT, which in a few left the potential's cell as it was.", "Our list of phases has no other structure of this formula, so none was compared.", "Its gap is called direct or indirect in the zone of the magnetic cell, which is twice as large as the crystal's primitive cell and folds its bands.", "The gap in r²SCAN+rVV10 is typically 20 to 30% too narrow, by our tests.", "With spin–orbit coupling a gap in r²SCAN+rVV10 is usually too narrow, so it needn't be nearer the real one than the gap without.", "r²SCAN+rVV10 can choose the wrong magnetic order, or give one to a crystal that really has none."], "values": {"formation_energy_eV_per_atom": -1.808, "energy_above_hull_meV_per_atom": 13, "cohesive_energy_eV_per_atom": 4.39, "band_gap_eV": 1.73, "gap_is_direct": false, "least_direct_gap_eV": 1.83, "density_g_per_cm3": 5.5, "volume_Å3_per_atom": 33.93, "magnetic_order": "antiferromagnetic", "kind_of_order_is_decided_in_this_method": true, "net_moment_μB_per_formula_unit": 0.0, "formation_energy_with_spin_orbit_eV_per_atom": -1.804, "band_gap_with_spin_orbit_eV": 1.51, "dimensions_of_bonding": 3, "is_polar": true, "nearest_neighbours_Å": {"Gd–Se": 2.93, "Gd–Te": 3.1, "Rb–Se": 3.45}, "neighbours": {"Rb": "3 Se at 3.45 Å and 3 Te at 3.58 Å [RbSe₃Te₃ octahedron, angles 75 to 103°]", "Gd": "3 Se at 2.93 Å and 3 Te at 3.10 Å [GdSe₃Te₃ octahedron, angles 87 to 96°]", "Te": "3 Gd at 3.10 Å and 3 Rb at 3.58 Å", "Se": "3 Gd at 2.93 Å and 3 Rb at 3.45 Å"}, "lowest_mixture_of_other_formulas": [{"formula": "RbGdSe2", "space_group": "R-3m", "share_of_atoms": 0.5, "formation_energy_eV_per_atom": -2.008, "structure_is_from": "the Materials Project"}, {"formula": "RbGdTe2", "space_group": "R-3m", "share_of_atoms": 0.5, "formation_energy_eV_per_atom": -1.633, "structure_is_by_analogy": true}], "energy_above_that_mixture_meV_per_atom": 13}, "structure": {"cell": {"a": 4.375, "c": 24.559}, "sites": [["Rb", "3a", 0, 0, 0], ["Gd", "3a", 0, 0, 0.49], ["Te", "3a", 0, 0, 0.23], ["Se", "3a", 0, 0, 0.7626]], "relaxed_in": "r²SCAN+rVV10", "before_relaxation": {"source": "a calculated one from the Open Quantum Materials Database", "space_group": "R3m", "cell": {"a": 4.404, "c": 24.873}, "sites": [["Rb", "3a", 0, 0, 0], ["Gd", "3a", 0, 0, 0.4905], ["Te", "3a", 0, 0, 0.2299], ["Se", "3a", 0, 0, 0.7638]]}}, "notes_on_the_results": {"notes": ["Through its 3 Te and 3 Se, Gd shares edges with 6 Gd. That count leaves out Rb.", "The formation energy is relative to bcc Rb, ferromagnetic hcp Gd, trigonal Te and trigonal Se."], "on_the_method": {"known_error": "On compounds with a large volume per atom in our tests, it missed measured formation enthalpies by 0.06 eV per atom and volumes by 1.7% on average. Its competing phases and elements may have used any of our builds. Put on one zero, their energies agreed within 0.13 meV per atom in nine of ten, but about one magnetic run in fifty ended in another state."}}, "run_times": {"relaxation_and_ground_state": ["The learned potential PET-OMat, first guess at the structure, which DFT may not use (4 atoms): 8 s on 4 vCPUs (Intel Xeon).", "r²SCAN+rVV10 single point, 10 runs (spin-polarised): from 10 s (4 atoms, 49 k-points, light settings) to 27 s (4 atoms, 392 k-points) on 4 vCPUs (Intel Xeon), summing to 2.9 min.", "r²SCAN+rVV10 single point (8 atoms, 196 k-points, spin-polarised): 12 s on 16 vCPUs (Intel Xeon).", "r²SCAN+rVV10 relaxation (4 atoms, 81 k-points, spin-polarised, 6 steps): 22 s on 4 vCPUs (Intel Xeon).", "r²SCAN+rVV10 single point with band energies, 2 runs (8 atoms, 196 k-points, spin-polarised): 10 s (bands at 25 k-points) and 46 s (bands at 85 k-points) on 16 vCPUs.", "r²SCAN+rVV10 single point with band energies (8 atoms, 25 k-points, bands at 11 k-points, spin-polarised): 20 s on 4 vCPUs (Intel Xeon).", "r²SCAN+rVV10+SOC single point with band energies, 2 runs (8 atoms, 25 k-points): 10 s (with a search for the band edges over many further k-points) and 22 s (bands at 11 k-points) on 16 vCPUs.", "Together these used 42 vCPU-minutes."]}}